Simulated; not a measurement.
{"formula": "RbCdCl3", "space_group": "Pnma", "property": "point defect", "of": {"defect": "In on Cd's site"}, "method": {"name": "HSE06 supercell at one k-point, with the atoms held where r²SCAN+rVV10 left them after a search in PBEsol, and corrected for its size", "program": "VASP 6.6.1, with our DFT code for the band gap and the permittivities, and pydefect 0.10.1 for the correction"}, "notes": ["Charges from +1 to −1 were calculated, in a supercell of 60 atoms whose images lie 9.7 Å apart. There, at one mean-value k-point, away from Γ, VASP relaxed eleven defect structures with PBEsol, and then, with r²SCAN+rVV10, the best at each charge that the defect held. A relaxation stops, often at its first step in the second functional, once it is predicted to gain under 4 meV more in the first or 8 meV in the second, and that gain is counted. One that runs out of steps may have up to 50 meV left. The size correction (after Kumagai and Oba) uses a static permittivity of 5.5 to 7.6 by axis.", "Only the nearest neighbours are listed, so longer bonds may be left out.", "The remaining notes are on the crystal's structure and ground state.", "The gap of a halide in r²SCAN+rVV10 is typically 25 to 35% too narrow, by our tests."], "caution": "Some of these results are doubtful; see the notes after them.", "values": {"host_band_gap_eV": 5.12, "stable_charges": [1, -1], "transition_levels": [{"charges": "+1/-1", "above_valence_band_eV": 3.65, "below_conduction_band_eV": 1.47}]}, "structure": {"cell": {"a": 8.882, "b": 4.017, "c": 14.893}, "sites": [["Rb", "4c", 0.0745, 0.25, 0.1736], ["Cd", "4c", 0.334, 0.25, 0.9434], ["Cl", "4c", 0.2125, 0.25, 0.7909], ["Cl", "4c", 0.331, 0.25, 0.5043], ["Cl", "4c", 0.4737, 0.25, 0.1012]], "relaxed_in": "r²SCAN+rVV10", "starting_structure": "a measured one from the Crystallography Open Database"}, "ground_state": {"method": "r²SCAN+rVV10", "program": "our DFT code", "energy_above_hull_meV_per_atom": 0, "magnetic_order": "none"}, "notes_on_the_results": {"notes": ["VASP then ran HSE06 on three of the defect's structures and on the perfect cell, with the atoms held. Those are the states that were stable in r²SCAN or might become so, and the hybrid hasn't tested any other charge. The valence-band top is the perfect cell's highest level, moved by r²SCAN's step from its k-point to the true top, and the gap of 5.1 eV is HSE06's by our DFT code.", "As the Fermi level rises through the gap, the defect's charge goes from +1 to −1. (+1/−1) lies 3.65 eV above the valence-band top and 1.47 eV below the conduction-band bottom. It takes more than one electron at once (negative U), and there the charge 0 lies 0.11 eV higher.", "Counting from the valence-band top, the study from r²SCAN+rVV10's energies, in the same gap, has (+1/−1) at 3.62 eV.", "At a charge of +1, it has 6 Cl at 2.42 to 2.58 Å, where Cd had 6 Cl at 2.52 to 2.72 Å. At a charge of −1, it has 6 Cl at 2.84 to 3.13 Å, where Cd had 6 Cl at 2.52 to 2.72 Å, and lies 0.3 Å off the site.", "HSE06 often makes so wide a gap too narrow, by a few tenths of an eV or, in the widest, by over 2 eV, so levels may lie further from one edge or both than is given, and one just inside the true gap may be missed.", "The remaining notes are on the crystal's structure and ground state.", "Learned potentials relaxed some other structures of this formula and put them higher, and DFT didn't calculate them, so one may still be lower."], "on_the_method": {"known_error": "Twenty donors' levels were 0.13 eV from measured ones on average, but the eight deeper than 0.1 eV were 0.3 off and the worst 1.2."}}, "run_times": {"this_property": ["Our DFT code, r²SCAN single point, 2 runs (20 atoms): 18 s (20 k-points) and 30 s (84 k-points) on 4 vCPUs (AMD EPYC).", "Our DFT code, r²SCAN single point with band energies, 2 runs (20 atoms, 20 k-points): 10 s (bands at 22 k-points) and 18 s (bands at 61 k-points) on 16 vCPUs (AMD EPYC).", "Our DFT code, HSE06 single point with band energies (20 atoms, 18 k-points, bands at 2 k-points): 2.5 min on 16 vCPUs (AMD EPYC).", "Our DFT code, r²SCAN single point with band energies (20 atoms, 32 k-points, bands at 4 k-points): 23 s on 4 vCPUs (AMD EPYC).", "Our DFT code, r²SCAN DFPT Γ-point phonons, permittivity and Born charges with their ground state (20 atoms, 20 k-points, further k-points of its own for the field's response): 61 s on 16 vCPUs (AMD EPYC).", "pydefect, finite-size charge corrections, 12 runs: 2 to 3 s each on 4 vCPUs (AMD EPYC), summing to 34 s.", "Its runs, timed or not, include those on the perfect crystal, and the semilocal search for the defect's structures."]}}